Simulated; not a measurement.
{"formula": "V2PdN", "space_group": "R3m", "property": "orbital make-up of the electronic states", "method": {"name": "r²SCAN, with Löwdin's projections of the states", "program": "our DFT code", "known_error": "In our tests on 61 crystals, our DFT code and VASP agreed within 0.05 eV on a centre and 1 point on a share nine times in ten, but another choice of orbitals often changes a share by 10 to 60% of itself, and typically moves a centre by 0.1 eV, or by 0.3 for an early metal's d and 0.7 for a metal's p."}, "notes": ["Our DFT code projects the states on free atoms' orbitals, made orthogonal by Löwdin's method, and our own script averages over energy, so counts and shares are approximate.", "A shell's centre is the mean energy of the middle 80% of its filled states, over all its element's atoms, and its marks are the means around their 10% and 90% points. Its count includes its share of the bonds, so a formally empty shell has one too.", "What a shell has below the lowest energy that is counted, as in the 2s bands of N, O and F, is left out, so its count can be short.", "Energies are from the Fermi level, and states are counted down to −12 eV. A shell may have gaps between its marks, so its centre is a mean and needn't be a level. Weight in a distant band can pull a mark far out, and the centre too.", "Densities of states are of both spins, and are converged to about 5%, except beside narrow peaks and in dips. Those at the Fermi level are averaged over about 0.1 eV, so beside a steep edge they take in its tail.", "The rest of the states lies in shells that aren't named, such as most elements' outer s, or in no orbital, as between the atoms. Most metals' empty p shells aren't projected on, so their neighbours' counts and shares take in part of that weight."], "values": {"filled_shells": {"V 3d": {"electrons_per_atom": 3.7, "centre_eV": -2.59, "lower_mark_eV": -6.8, "upper_mark_eV": -0.3}, "Pd 4d": {"electrons_per_atom": 9.2, "centre_eV": -3.41, "lower_mark_eV": -4.7, "upper_mark_eV": -1.5}, "N 2p": {"electrons_per_atom": 4.1, "centre_eV": -6.75, "lower_mark_eV": -8.0, "upper_mark_eV": -5.2}}, "states_at_the_fermi_level_per_eV_per_atom": 0.58, "mean_states_per_eV_per_atom_in_ranges_from_the_fermi_level": {"−1.5 to 0 eV": 0.77, "−0.3 to 0 eV": 0.83, "0 to 0.3 eV": 0.54, "0 to 1.5 eV": 1.06}, "shares_at_the_fermi_level_percent": {"V 3d": 75, "Pd 4d": 16, "N 2p": 2, "the rest": 6}, "states_at_the_fermi_level_per_eV_per_atom_of_its_element": {"V 3d": 0.88, "Pd 4d": 0.38, "N 2p": 0.043}}, "structure": {"cell": {"a": 2.863, "c": 19.437}, "sites": [["V", "3a", 0, 0, 0], ["V", "3a", 0, 0, 0.2217], ["Pd", "3a", 0, 0, 0.4436], ["N", "3a", 0, 0, 0.6106]], "relaxed_in": "r²SCAN", "starting_structure": "a calculated one from the Alexandria database"}, "ground_state": {"method": "r²SCAN", "program": "our DFT code", "energy_above_hull_meV_per_atom": 77, "magnetic_order": "none"}, "notes_on_the_results": {"notes": ["Within 1.5 eV of the Fermi level the density of states, per eV and atom and averaged over about 0.1 eV, is highest (1.72) at +1.40 eV. Within 1.5 eV of the Fermi level it is lowest (0.42) at −1.40 eV."]}, "run_times": {"this_property": ["Our DFT code, r²SCAN single point with density of states (4 atoms, 14×14×14 k-mesh, 27×27×27 k-mesh for the density of states): 32 s on 16 vCPUs (Intel Xeon)."]}}